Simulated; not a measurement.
{"film": "amorphous In–Ga–Zn oxide (In:Ga:Zn = 1:1:2)", "defect": "an oxygen vacancy", "method": "Plane-wave PAW DFT in VASP 6.6.1, with the potentials In_d, Ga_d_GW, Zn, O and H, at 450 eV, in a periodic amorphous cell of about 72 metal atoms, made self-consistent at the one k-point (¼, ¼, ¼). Each run begins with a rough one in PBEsol, which in a charged cell gives a BRMIX warning, as it starts from neutral atoms. Every run is a single point at a structure that r²SCAN relaxed in our DFT code, in a cell that a learned potential had quenched. A defect's structure is a minimum from a search about one site. It needn't be the lowest there, nor its charge the stable one. The cell has one defect for about 100 O, and a uniform background cancels any charge. Its O are matched to the perfect film's by the least movement, which also names any vacant site, and a distance from the defect is from the nearest of that site and its H. r²SCAN and LAK are meta-GGAs, and HSE06 is a screened hybrid. A hyperfine coupling, as ESR or ENDOR sees it, is between the cell's one unpaired electron and a nucleus, with the atoms at rest, scalar relativity and no spin–orbit coupling. It has an isotropic (Fermi contact) part and a dipolar one, and its principal values include both. The core's polarisation is included for O, and left out for the metals. The nuclear g-factors are 5.586 for ¹H, −0.758 for ¹⁷O, 1.231 for ¹¹⁵In, 1.344 for ⁶⁹Ga and 0.350 for ⁶⁷Zn, from PySCF's table. An atom's spin is that within its own sphere, so the atoms' spins add up to less than one, and H's small sphere holds only about 37% of a neutral H atom's. The spread is the share of the atoms over which the spin lies, by the participation ratio of their spins' sizes. The pattern's standard deviation is that in field of all the ESR lines together, resolved splittings included, from the couplings of all the cell's In, Ga and H, taken as those isotopes, over all directions, at a g of 2 and in a much greater field. It isn't one line's width, and where one nucleus gives most of it, ESR may see separate lines. In, Ga and Zn count as bonded to O within 2.65, 2.35 and 2.5 Å, and to H within 2.45, 2.2 and 2.25, and H to O within 1.3.", "film's_making": "The film is modelled by 8 cubic, periodic and stoichiometric cells of 162 atoms, with no surface and no hydrogen of their own. A learned potential cooled each from a melt, at 30 K/ps from 1,900 to 700 K, at no pressure. Most compositions were cooled more slowly, but those like this one then tend to crystallise. r²SCAN relaxed the cells to zero pressure, though a cube keeps a shear stress of about 1 GPa, and aged them: it put a vacancy (neutral, and +2) or a proton at each O, or a hydride beside each metal atom, relaxed, undid that and relaxed again, and kept any form that was over 0.04 eV lower with no O–O or metal–metal bond. A wider search can still find lower ones. A sputtered or ALD film isn't made so, and its structure may differ.", "known_errors": "Such a form is almost never the stable one, and many sites have none. Of about 2,100, 99% lay over the mean of the two neighbouring charges in HSE06, and a neutral H atom by 1.7 to 3.2 eV. In eight small radicals in r²SCAN, each element's largest principal values were on average within 3% of those of PySCF with all electrons. In another, whose spin lies in a p orbital of O, r²SCAN's isotropic part there was 50% too large, and HSE06's 4%. At a Zn with spin in its d shell, the core's term that is left out can exceed the isotropic coupling. In six defects' cells in r²SCAN, four k-points moved the largest isotropic coupling by at most 3%, though in three the gap closed, so a larger cell, which wasn't tried, might not hold the electron so. LAK's and HSE06's values are at r²SCAN's structure, and would differ at their own. No second code has repeated a film.", "lab_check": "Against the largest principal values at ten nuclei, of interstitial Zn in ZnSe, H in CaF₂, muonium in MgO and the radicals ZnH, GaO and InO, HSE06's median miss was 5%, with eight within 30%, which passes our bars of 15% and three quarters. r²SCAN's was 5%, and LAK's 6%. But the only Ga and In among them, in GaO and InO, were 46 and 68% too small in HSE06, 30 and 44% in r²SCAN, and 10 and 12% in LAK. We found no measured coupling of a vacancy, or in a film.", "series": "Hyperfine couplings: oxygen vacancies in amorphous In–Ga–Zn oxide (In:Ga:Zn = 1:1:2)", "cell": {"name": "cell 2, site 153", "atoms_with_no_defect": "In18 Ga18 Zn36 O90", "side_Å": 12.79, "film's_density_g/cm³": 5.67}, "charge": "+1", "metals_about_the_vacant_site_in_the_perfect_film": "InGaZn2", "atoms_within_4_Å_of_the_defect_or_described_below,_by_their_numbers_in_this_cell,_xyz_in_Å": "the vacant site: 0.00 0.00 0.00; Zn 40: 0.52 0.28 -1.74; Ga 27: 1.18 1.26 0.75; In 8: -2.13 0.48 -0.21; Zn 59: 0.45 -2.34 -0.04; O 109: 0.99 -1.54 -1.80; O 97: 2.68 0.53 0.00; O 74: -1.27 0.99 -2.21; O 84: 1.07 0.65 2.51; O 76: -0.59 -2.27 1.68; O 123: -2.00 0.34 2.06; O 95: -2.63 -1.41 -0.93; O 106: 1.09 3.01 0.31; O 134: -2.00 2.62 0.04; In 14: -0.57 -0.85 3.19; Zn 36: 3.13 -1.10 0.94; O 158: 1.44 1.83 -2.57; O 149: 2.10 -2.75 0.99; O 136: -0.95 -3.60 -0.74; Zn 47: -1.76 -2.51 -2.25; Zn 48: -0.56 3.85 0.90; Zn 63: -2.66 2.28 1.92; Ga 29: 2.24 1.14 3.83", "about_this_form": ["A wider search in r²SCAN has since found a lower form at this site and charge.", "In r²SCAN this form's highest filled level lies over the conduction edge or within 0.6 eV of it, so in a larger cell the band may take its electrons."], "electrons": "one more than O²⁻, OH⁻, H⁻ and H₂ need", "spin's_spread": {"r²SCAN": 0.069, "LAK": 0.065, "HSE06": 0.059}, "atom_with_the_most_spin_in_its_sphere": {"r²SCAN": "Ga 27", "LAK": "Ga 27", "HSE06": "Ga 27"}, "nuclei,_which_are_any_H_and_the_atoms_with_the_most_spin_or_contact_density": [{"nucleus": "⁶⁹Ga of atom 27", "neighbours": "O at 1.80, 1.83 and 1.87 Å; nearest metal Zn at 2.75 Å", "from_the_defect_Å": 1.88, "in_the_perfect_film": "O at 1.81, 1.84, 1.87 and 1.89 Å; nearest metal Zn at 2.93 Å", "moved_from_there_Å": 0.12, "spin_in_s,_p_and_d": {"r²SCAN": "0.049 0.071 0.013", "LAK": "0.051 0.074 0.013", "HSE06": "0.051 0.076 0.015"}, "isotropic_coupling_MHz": {"r²SCAN": 938, "LAK": 967, "HSE06": 949}, "principal_values_MHz": {"r²SCAN": [885, 888, 1040], "LAK": [909, 912, 1081], "HSE06": [893, 896, 1058]}}, {"nucleus": "¹⁷O of atom 106", "neighbours_(and_how_many_O_each_metal_has)": "Ga at 1.80 Å (3 O), Zn at 1.94 Å (4 O), Zn at 1.96 Å (4 O)", "from_the_defect_Å": 3.21, "in_the_perfect_film": "Ga at 1.81 Å (4 O), Zn at 1.93 Å (4 O), Zn at 1.96 Å (4 O)", "moved_from_there_Å": 0.09, "spin_in_s,_p_and_d": {"r²SCAN": "0.003 0.066 0.000", "LAK": "0.003 0.068 0.000", "HSE06": "0.003 0.063 0.000"}, "isotropic_coupling_MHz": {"r²SCAN": -27.1, "LAK": -30.1, "HSE06": -25.3}, "principal_values_MHz": {"r²SCAN": [-13.7, -13.9, -53.8], "LAK": [-17.0, -17.4, -55.8], "HSE06": [-12.1, -12.3, -51.4]}}, {"nucleus": "¹⁷O of atom 97", "neighbours_(and_how_many_O_each_metal_has)": "Ga at 1.83 Å (3 O), Zn at 1.94 Å (4 O), Zn at 1.97 Å (4 O)", "from_the_defect_Å": 2.73, "in_the_perfect_film": "Ga at 1.84 Å (4 O), Zn at 1.92 Å (4 O), Zn at 1.95 Å (4 O)", "moved_from_there_Å": 0.13, "spin_in_s,_p_and_d": {"r²SCAN": "0.006 0.057 0.000", "LAK": "0.006 0.057 0.000", "HSE06": "0.006 0.056 0.000"}, "isotropic_coupling_MHz": {"r²SCAN": -49.3, "LAK": -50.6, "HSE06": -50.1}, "principal_values_MHz": {"r²SCAN": [-37.8, -38.0, -72.2], "LAK": [-39.6, -39.9, -72.4], "HSE06": [-38.4, -38.7, -73.4]}}, {"nucleus": "⁶⁷Zn of atom 40", "neighbours": "O at 1.89, 1.98 and 1.98 Å; nearest metal Ga at 2.75 Å", "from_the_defect_Å": 1.84, "in_the_perfect_film": "O at 1.89, 1.97, 2.02 and 2.03 Å; nearest metal Ga at 2.79 Å", "moved_from_there_Å": 0.24, "spin_in_s,_p_and_d": {"r²SCAN": "0.011 0.023 0.019", "LAK": "0.010 0.025 0.018", "HSE06": "0.014 0.026 0.017"}, "isotropic_coupling_MHz": {"r²SCAN": 47.2, "LAK": 42.1, "HSE06": 56.6}, "principal_values_MHz": {"r²SCAN": [38.6, 43.3, 59.7], "LAK": [32.8, 37.4, 56.0], "HSE06": [48.1, 52.1, 69.8]}}, {"nucleus": "¹¹⁵In of atom 8", "neighbours": "O at 2.09, 2.14, 2.15, 2.24 and 2.27 Å; nearest metal Zn at 2.83 Å", "from_the_defect_Å": 2.19, "in_the_perfect_film": "O at 2.04, 2.10, 2.15, 2.21 and 2.23 Å; nearest metal Zn at 2.92 Å", "moved_from_there_Å": 0.35, "spin_in_s,_p_and_d": {"r²SCAN": "0.007 0.010 0.007", "LAK": "0.005 0.010 0.007", "HSE06": "0.008 0.012 0.007"}, "isotropic_coupling_MHz": {"r²SCAN": 202, "LAK": 131, "HSE06": 224}, "principal_values_MHz": {"r²SCAN": [183, 185, 236], "LAK": [111, 113, 167], "HSE06": [203, 205, 264]}}, {"nucleus": "⁶⁹Ga of atom 29", "neighbours": "O at 1.83, 1.85, 1.86 and 1.94 Å; nearest metal Zn at 2.87 Å", "from_the_defect_Å": 4.58, "in_the_perfect_film": "O at 1.81, 1.85, 1.89 and 1.90 Å; nearest metal Zn at 2.83 Å", "moved_from_there_Å": 0.08, "spin_in_s,_p_and_d": {"r²SCAN": "0.006 0.004 0.000", "LAK": "0.006 0.004 0.000", "HSE06": "0.005 0.004 0.000"}, "isotropic_coupling_MHz": {"r²SCAN": 117, "LAK": 109, "HSE06": 102}, "principal_values_MHz": {"r²SCAN": [114, 114, 122], "LAK": [106, 107, 115], "HSE06": [99, 99, 107]}}], "ESR_pattern's_standard_deviation_mT": {"whole": {"r²SCAN": 43.5, "LAK": 41.5, "HSE06": 44.9}, "without_the_nucleus_that_adds_most": {"r²SCAN": 22.0, "LAK": 14.8, "HSE06": 23.8}}, "run_times": ["r²SCAN single point with spin, and hyperfine couplings, in VASP (161 atoms): 1,618 s on 16 vCPUs (AMD EPYC).", "LAK single point with spin, and hyperfine couplings, in VASP (161 atoms): 2,503 s on 16 vCPUs (Intel Xeon).", "HSE06 single point with spin, and hyperfine couplings, in VASP (161 atoms): 3,212 s on 32 vCPUs (AMD EPYC)."]}